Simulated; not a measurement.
{"series": "The residual resistivity of W (bcc) with Ga on sites of W", "what_changes": "their number", "about": "These values are gathered from the members' own records, and the series may have further members that aren't given here. A pair of members is compared in the methods that have both. The methods disagree on it if two put it in opposite orders, each by more than any stated margin, and it's otherwise too close to tell if one is within that margin. Signs are counted likewise. A percentage is null where the mean size is within the margin. Agreement between methods doesn't show that they're right.", "quantities": [{"quantity": "the residual resistivity, in µΩ·cm", "methods_and_checks": ["The Kubo–Greenwood formula on plane-wave DFT in VASP, with our own extrapolation from an added scattering rate η to none, in three random supercells of about 200 sites, with their atoms at rest after relaxations by a learned potential and then PBEsol. The cells' scatter leaves a value unsure by several per cent or more, in all the methods alike, so close members' order is unsure. We didn't calculate whether a crystal would hold so much disorder. We compared about 680 of our results with about 3 defects for each 100 sites, in PBEsol, with the dilute limit by another method and program, which they needn't match exactly. In hosts with ample carriers, about 530 defects with no spin gave a median of 0.99 times that limit, with four fifths between 0.78 and 1.22 times, and all between 0.3 and 2.5. Another 70 weak scatterers, whose limit is under 5 µΩ·cm, gave 0.8 to 2.3 times, and 34 that were run with spin 0.2 to 1.9. In semimetals and other hosts with few carriers, 46 gave 0.1 to 3.3 times. That leaves out the cases that we call unresolved and ten whose guests lay in another place, and no larger amount was compared. The functionals share these errors, so their spread is no bound on them. This method narrowly passed its lab check on crystals. r²SCAN (or PBEsol, for three with moments) was off by a factor of 1.32 on average, where our limit for passing is 1.35, against the measured residual resistivities of 21 crystals with 2 to 26% of vacancies or solutes. It gave 0.6 to 1.3 times the measured value, but 3.5 times for one nitride whose perfect crystal is unstable. It put in the right order all ten pairs that differ only in amount, and whose measured values differ by over 20%. None had interstitials or exchanged atoms, and none was of NiAl, TiN, Ru, Mo, Rh or Ir."], "members": [{"member": "3.0 for each 100 of all its sites", "note": "Spin–orbit coupling, which these values lack, raised the resistivity of a lone defect of their sort by 44% in our other runs.", "r²SCAN": 27.9, "PBEsol": 24.3, "LDA": 23.6}, {"member": "12.0 for each 100 of all its sites", "note": "Spin–orbit coupling, which these values lack, raised the resistivity of a lone defect of their sort by 44% in our other runs.", "r²SCAN": 132.0, "PBEsol": 119.0, "LDA": 111.0}], "agreement": {"margin": 2.0, "all methods": {"on_each_member's_sign": {"agree": 2, "disagree": 0}, "on_each_pair's_order": {"agree": 1, "disagree": 0}}, "PBEsol against r²SCAN": {"on_each_member's_sign": {"agree": 2, "disagree": 0}, "on_each_pair's_order": {"agree": 1, "disagree": 0}, "mean_difference": -8.3, "mean_absolute_difference_as_percent_of_the_mean_size": 10.4, "mean_absolute_difference_in_changes_between_members_as_percent_of_their_mean_size": 9.0}, "LDA against r²SCAN": {"on_each_member's_sign": {"agree": 2, "disagree": 0}, "on_each_pair's_order": {"agree": 1, "disagree": 0}, "mean_difference": -12.6, "mean_absolute_difference_as_percent_of_the_mean_size": 15.8, "mean_absolute_difference_in_changes_between_members_as_percent_of_their_mean_size": 16.0}}}]}